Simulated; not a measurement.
{"formula": "Y5NiPb3", "space_group": "P6_3/mcm", "property": "shifts of the vibrations at Γ with pressure", "method": {"name": "harmonic modes at Γ, from force constants by perturbation theory in r²SCAN, in cells with 2% less and more volume, with the shape and atoms relaxed", "program": "The DFT code, with our own scripts for the modes and their slopes", "known_error": "In our only test on a metal, Sb, the slope was nearly twice the measured one, while in 14 insulators without moments, half of 62 measured slopes, all under 10 cm⁻¹ per GPa, were met within 0.4."}, "notes": ["A Grüneisen parameter is −d ln ν/d ln V, and a slope is that times the frequency over the bulk modulus, both at zero pressure and 0 K.", "A line whose frequency is imaginary or zero is given no shift.", "Under 50 cm⁻¹ neither a Grüneisen parameter nor a slope counts as a value, since a small error in the forces can change them much.", "In our tests, two codes' Grüneisen parameters differed by up to 0.15 for lines above 170 cm⁻¹, and mostly by up to 0.4 for those from 90 to 150, and none under 90 was compared. For a line near 90 cm⁻¹ that pressure softens fast, they were −5.9 and −4.4.", "A negative frequency is an imaginary one.", "The k-points can move a metal's low modes far: in our tests a denser mesh raised one by half in one metal, and made a large imaginary one real in another.", "The vibrations are calculated without spin–orbit coupling, which can shift them with such heavy atoms."], "caution": "Some of these results are doubtful; see the notes after them.", "values": {"highest_mode_slope_cm-1_per_GPa": null, "highest_mode_gruneisen_parameter": null, "least_gruneisen_parameter_of_modes_from_50_cm-1": null, "modes": [{"frequency_cm-1": -26, "symmetry": "B1u", "allowed_in": "neither Raman nor infrared", "gruneisen_parameter": null, "slope_cm-1_per_GPa": null, "kinetic_energy_and_motion": "Ni 62%, Y 28%"}, {"frequency_cm-1": 26, "symmetry": "E2u", "allowed_in": "neither Raman nor infrared", "gruneisen_parameter": null, "slope_cm-1_per_GPa": null, "kinetic_energy_and_motion": "Y 66%, Ni 32%"}, {"frequency_cm-1": 34, "symmetry": "E1g", "allowed_in": "Raman", "gruneisen_parameter": null, "slope_cm-1_per_GPa": null, "kinetic_energy_and_motion": "Pb 68%, Y 32%"}, {"frequency_cm-1": 54, "symmetry": "E2u", "allowed_in": "neither Raman nor infrared", "gruneisen_parameter": null, "slope_cm-1_per_GPa": null, "kinetic_energy_and_motion": "Pb 96%"}, {"frequency_cm-1": 60, "symmetry": "A2u", "allowed_in": "infrared", "gruneisen_parameter": null, "slope_cm-1_per_GPa": null, "kinetic_energy_and_motion": "Y 52%, Pb 28%, Ni 19%"}, {"frequency_cm-1": 62, "symmetry": "E1u", "allowed_in": "infrared", "gruneisen_parameter": null, "slope_cm-1_per_GPa": null, "kinetic_energy_and_motion": "Y 42%, Ni 37%, Pb 22%"}, {"frequency_cm-1": 63, "symmetry": "E2g", "allowed_in": "Raman", "gruneisen_parameter": null, "slope_cm-1_per_GPa": null, "kinetic_energy_and_motion": "Pb 77%, Y 23%"}, {"frequency_cm-1": 73, "symmetry": "B2g", "allowed_in": "neither Raman nor infrared", "gruneisen_parameter": null, "slope_cm-1_per_GPa": null, "kinetic_energy_and_motion": "Pb 100%"}, {"frequency_cm-1": 78, "symmetry": "A2g", "allowed_in": "neither Raman nor infrared", "gruneisen_parameter": null, "slope_cm-1_per_GPa": null, "kinetic_energy_and_motion": "Pb 83%, Y 17%"}, {"frequency_cm-1": 79, "symmetry": "A1g", "allowed_in": "Raman", "gruneisen_parameter": null, "slope_cm-1_per_GPa": null, "kinetic_energy_and_motion": "Pb 95%"}, {"frequency_cm-1": 79, "symmetry": "E1u", "allowed_in": "infrared", "gruneisen_parameter": null, "slope_cm-1_per_GPa": null, "kinetic_energy_and_motion": "Pb 77%, Y 18%"}, {"frequency_cm-1": 81, "symmetry": "E1g", "allowed_in": "Raman", "gruneisen_parameter": null, "slope_cm-1_per_GPa": null, "kinetic_energy_and_motion": "Y 95%"}, {"frequency_cm-1": 84, "symmetry": "E2g", "allowed_in": "Raman", "gruneisen_parameter": null, "slope_cm-1_per_GPa": null, "kinetic_energy_and_motion": "Pb 73%, Y 27%"}, {"frequency_cm-1": 84, "symmetry": "B1u", "allowed_in": "neither Raman nor infrared", "gruneisen_parameter": null, "slope_cm-1_per_GPa": null, "kinetic_energy_and_motion": "Pb 87%"}, {"frequency_cm-1": 88, "symmetry": "B2u", "allowed_in": "neither Raman nor infrared", "gruneisen_parameter": null, "slope_cm-1_per_GPa": null, "kinetic_energy_and_motion": "Pb 81%, Y 19%"}, {"frequency_cm-1": 104, "symmetry": "B1g", "allowed_in": "neither Raman nor infrared", "gruneisen_parameter": null, "slope_cm-1_per_GPa": null, "kinetic_energy_and_motion": "Y 100%"}, {"frequency_cm-1": 105, "symmetry": "E2u", "allowed_in": "neither Raman nor infrared", "gruneisen_parameter": null, "slope_cm-1_per_GPa": null, "kinetic_energy_and_motion": "Y 96%"}, {"frequency_cm-1": 109, "symmetry": "E2g", "allowed_in": "Raman", "gruneisen_parameter": null, "slope_cm-1_per_GPa": null, "kinetic_energy_and_motion": "Y 72%, Pb 28%"}, {"frequency_cm-1": 111, "symmetry": "A2u", "allowed_in": "infrared", "gruneisen_parameter": null, "slope_cm-1_per_GPa": null, "kinetic_energy_and_motion": "Y 80%, Pb 16%"}, {"frequency_cm-1": 118, "symmetry": "E1g", "allowed_in": "Raman", "gruneisen_parameter": null, "slope_cm-1_per_GPa": null, "kinetic_energy_and_motion": "Y 73%, Pb 27%"}, {"frequency_cm-1": 127, "symmetry": "B2g", "allowed_in": "neither Raman nor infrared", "gruneisen_parameter": null, "slope_cm-1_per_GPa": null, "kinetic_energy_and_motion": "Y 100%"}, {"frequency_cm-1": 135, "symmetry": "E1u", "allowed_in": "infrared", "gruneisen_parameter": null, "slope_cm-1_per_GPa": null, "kinetic_energy_and_motion": "Y 72%, Pb 27%"}, {"frequency_cm-1": 136, "symmetry": "B2u", "allowed_in": "neither Raman nor infrared", "gruneisen_parameter": null, "slope_cm-1_per_GPa": null, "kinetic_energy_and_motion": "Y 81%, Pb 19%"}, {"frequency_cm-1": 138, "symmetry": "E2g", "allowed_in": "Raman", "gruneisen_parameter": null, "slope_cm-1_per_GPa": null, "kinetic_energy_and_motion": "Y 85%, Pb 15%"}, {"frequency_cm-1": 138, "symmetry": "A2u", "allowed_in": "infrared", "gruneisen_parameter": null, "slope_cm-1_per_GPa": null, "kinetic_energy_and_motion": "Ni 71%, Y 29%"}, {"frequency_cm-1": 141, "symmetry": "A2g", "allowed_in": "neither Raman nor infrared", "gruneisen_parameter": null, "slope_cm-1_per_GPa": null, "kinetic_energy_and_motion": "Y 88%"}, {"frequency_cm-1": 144, "symmetry": "E2u", "allowed_in": "neither Raman nor infrared", "gruneisen_parameter": null, "slope_cm-1_per_GPa": null, "kinetic_energy_and_motion": "Ni 66%, Y 34%"}, {"frequency_cm-1": 152, "symmetry": "E1u", "allowed_in": "infrared", "gruneisen_parameter": null, "slope_cm-1_per_GPa": null, "kinetic_energy_and_motion": "Y 81%, Pb 19%"}, {"frequency_cm-1": 154, "symmetry": "E2g", "allowed_in": "Raman", "gruneisen_parameter": null, "slope_cm-1_per_GPa": null, "kinetic_energy_and_motion": "Y 93%"}, {"frequency_cm-1": 163, "symmetry": "A1g", "allowed_in": "Raman", "gruneisen_parameter": null, "slope_cm-1_per_GPa": null, "kinetic_energy_and_motion": "Y 95%"}, {"frequency_cm-1": 167, "symmetry": "B1u", "allowed_in": "neither Raman nor infrared", "gruneisen_parameter": null, "slope_cm-1_per_GPa": null, "kinetic_energy_and_motion": "Y 74%, Ni 24%"}, {"frequency_cm-1": 170, "symmetry": "E1u", "allowed_in": "infrared", "gruneisen_parameter": null, "slope_cm-1_per_GPa": null, "kinetic_energy_and_motion": "Ni 52%, Y 48%"}, {"frequency_cm-1": 181, "symmetry": "A2g", "allowed_in": "neither Raman nor infrared", "gruneisen_parameter": null, "slope_cm-1_per_GPa": null, "kinetic_energy_and_motion": "Y 94%"}, {"frequency_cm-1": 189, "symmetry": "B1u", "allowed_in": "neither Raman nor infrared", "gruneisen_parameter": null, "slope_cm-1_per_GPa": null, "kinetic_energy_and_motion": "Y 98%"}], "bulk_modulus_GPa": 62, "percent_change_of_axes_for_1_percent_of_volume": {"a": 0.25, "c": 0.5}}, "structure": {"cell": {"a": 9.118, "c": 6.756}, "sites": [["Y", "4d", "1/3", "2/3", 0], ["Y", "6g", 0.2377, 0, 0.25], ["Ni", "2b", 0, 0, 0], ["Pb", "6g", 0.6002, 0, 0.25]], "relaxed_in": "r²SCAN", "starting_structure": "a calculated one from the Materials Cloud three-dimensional crystals database, as copied in the data set Massive Atomic Diversity"}, "ground_state": {"method": "r²SCAN", "program": "dft", "energy_above_hull_meV_per_atom": 20, "magnetic_order": "none"}, "notes_on_the_results": {"notes": ["If it's really a metal, free electrons largely hide the infrared lines.", "An imaginary frequency means that in r²SCAN the crystal would distort along that vibration. Moving the atoms along the vibration at 26i cm⁻¹ would lower the space group to P-62m.", "No shift counts as a value, since the structure is unstable as calculated.", "Its harmonic spectrum, by frozen waves, has a mode of 32i cm⁻¹ at M, so the crystal may distort at 0 K, and all of this is for the undistorted structure."]}, "run_times": {"this_property": ["r²SCAN relaxation in a fixed cell, 5 runs (18 atoms, 288 k-points): from 29 s (1 step) to 41 s (3 steps) on 16 vCPUs (Intel Xeon), summing to 3.0 min.", "r²SCAN DFPT Γ-point phonons with their ground state, 3 runs (18 atoms, 288 k-points): 41 min to 1.8 h each on 16 vCPUs, summing to 4.0 h.", "Together these used 65 vCPU-hours."]}}